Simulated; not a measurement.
{"formula": "Pb", "space_group": "Fm-3m", "property": "the elastic constants, and the bulk, shear and Young's moduli, in HSE06", "method": {"name": "small strains in HSE06, starting from the crystal as relaxed in HSE06", "program": "dft", "run_in": "HSE06", "as_run": ["The DFT code strained the relaxed crystal in HSE06. Its stresses are corrected for a coarse k-mesh by runs of r²SCAN. r²SCAN has next to no gap there, so that correction is rough."], "in_general": "The crystal is relaxed in HSE06, with D3 dispersion if its ground state is in HSE06+D3 or has layers, chains or molecules, and strained slightly along each independent direction, in its magnetic order. Each cell's atoms are relaxed on a coarse k-mesh, and r²SCAN's change of stress on a fine one corrects for that, except in magnetic, correlated or nearly gapless insulators. The moduli are Hill's means at 0 K. The DFT code relaxes the crystal and each strained cell's atoms, and gives the stresses. Our own scripts combine them and fit the constants."}, "caution": "Some of these results are doubtful; see the notes after them.", "structure": {"cell": {"a": 4.979}, "sites": [["Pb", "4a", 0, 0, 0]], "relaxed_in": "HSE06", "starting_structure": "a measured one from the Crystallography Open Database"}, "values": {"bulk_modulus_in_HSE06_in_GPa": 45, "shear_modulus_in_HSE06_in_GPa": 13, "Young's_modulus_in_HSE06_in_GPa": 35}, "notes_on_the_results": {"notes": ["The DFT code strained the relaxed crystal in HSE06. Its stresses are corrected for a coarse k-mesh by runs of r²SCAN. r²SCAN has next to no gap there, so that correction is rough.", "Elastic constants in GPa (atoms relaxed under strains of about 2%): C₁₁ = 54.4, C₁₂ = 40.7, C₄₄ = 19.7.", "A polycrystal, by Hill's mean: bulk modulus 45.3 GPa, shear modulus 12.9 GPa, Young's modulus 35.4 GPa, Poisson's ratio 0.37.", "With 2,000 k-points on the coarse mesh in place of 1,331, the bulk and shear moduli are 45.2 and 11.4 GPa, and single strains' stiffnesses move by up to 13%.", "Held at the hybrid's lattice and not its own, and with its atoms relaxed, r²SCAN gives a bulk modulus of 46.6 GPa and a shear modulus of 11.2 GPa."], "on_the_method": {"caveats": ["With 2,000 k-points on the coarse mesh in place of 1,331, the bulk and shear moduli are 45.2 and 11.4 GPa, and single strains' stiffnesses move by up to 13%."]}}, "run_times": {"this_calculation": ["r²SCAN relaxation in a fixed cell for the elastic constants (1 atom, 23×23×23 k-mesh, 1 step): 8 s on 4 vCPUs (Intel Xeon).", "r²SCAN relaxation in a fixed cell for the elastic constants, 2 runs (1 atom, 23×23×23 k-mesh, 1 step): 5 to 8 s each on 16 vCPUs (AMD EPYC).", "HSE06 relaxation in a fixed cell for the elastic constants, 2 runs (1 atom, 11×11×11 k-mesh, 1 step): 36 to 44 s each on 16 vCPUs.", "r²SCAN single point for the elastic constants, 6 runs (1 atom): from 2 s (11×11×11 k-mesh) to 13 s (23×23×23 k-mesh) on 4 vCPUs, summing to 31 s.", "HSE06 single point for the elastic constants, 2 runs (1 atom, 2,000 k-points): 63 to 73 s each on 16 vCPUs (Intel Xeon).", "Together these used 64 vCPU-minutes."]}}